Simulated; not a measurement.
{"series": "Core levels of the products of the adsorption of Zr(NMe2)4 on hydroxylated crystalline oxides", "what_changes": "the oxide", "about": "These values are gathered from the members' own records, and the series may have further members that aren't given here. A pair of members is compared in the methods that have both. The methods disagree on it if two put it in opposite orders, each by more than any stated margin, and it's otherwise too close to tell if one is within that margin. Signs are counted likewise. A percentage is null where the mean size is within the margin. Agreement between methods doesn't show that they're right.", "quantities": [{"quantity": "Zr 3d5/2 binding energy from the clean face's vacuum level, in eV", "methods_and_checks": ["Plane-wave PAW DFT in VASP 6.6.1, as the difference of total energies with and without a core hole, corrected on a surface for the hole's periodic images. Each functional takes the same structure, which r²SCAN+rVV10 in our DFT code relaxed, mostly from a learned potential's proposal. Each element's binding energies are tied to one measured line, so the functionals' agreement on their size shows little, and it's their changes between members that test them. The runs have a frozen core, and on our test molecules r²SCAN's 2p shifts of Al, Si, P and S were on average 6 to 7% larger than all-electron PySCF's, by up to 0.6 eV, and some metals' were off by as large a share or more. A small shift whose initial- and final-state parts nearly cancel can be off by a larger one. A member with unlike atoms of an element gives the sort that its note names. Unless the quantity names an element, that atom can be of another element from one member to the next, as the one that binds comes first. Outside metals each face has its own zero, its vacuum level, so a change of binding energy between faces includes that of their potentials, and spectra wouldn't show it as it stands. Members can differ in their site and coverage, and their own records have the known errors."], "members": [{"member": "α-cristobalite SiO₂(101) with 4.9 single silanols per nm²", "note": "3d5/2 of Zr in C8H26N4Zr, bonded to 4 N, and to 2 O of the surface; its sort is unchecked against measurements", "r²SCAN": 186.94, "HSE06": 186.98, "PBEsol": 186.57}, {"member": "hydroxylated anatase TiO₂(001), with 4.7 terminal OH per nm²", "note": "3d5/2 of Zr in C8H26N4Zr, bonded to 4 N, and to 2 O of the surface; its sort is unchecked against measurements", "r²SCAN": 186.58, "HSE06": 186.63, "PBEsol": 186.2}, {"member": "hydroxylated monoclinic HfO₂(-111), with 2.3 terminal OH and 2.3 bridging OH per nm²", "note": "3d5/2 of Zr in C6H18N3Zr, bonded to 3 N, and to 2 O of the surface; its sort is unchecked against measurements", "r²SCAN": 185.76, "HSE06": 185.78, "PBEsol": 185.46}], "agreement": {"margin": 0.1, "all methods": {"on_each_member's_sign": {"agree": 3, "disagree": 0}, "on_each_pair's_order": {"agree": 3, "disagree": 0}}, "HSE06 against r²SCAN": {"on_each_member's_sign": {"agree": 3, "disagree": 0}, "on_each_pair's_order": {"agree": 3, "disagree": 0}, "mean_difference": 0.0367, "mean_absolute_difference_as_percent_of_the_mean_size": 0.0, "mean_absolute_difference_in_changes_between_members_as_percent_of_their_mean_size": 2.5}, "PBEsol against r²SCAN": {"on_each_member's_sign": {"agree": 3, "disagree": 0}, "on_each_pair's_order": {"agree": 3, "disagree": 0}, "mean_difference": -0.35, "mean_absolute_difference_as_percent_of_the_mean_size": 0.2, "mean_absolute_difference_in_changes_between_members_as_percent_of_their_mean_size": 6.8}}}, {"quantity": "shift from free Zr(NMe2)4's Zr bonded to 4 N, in eV", "methods_and_checks": ["Plane-wave PAW DFT in VASP 6.6.1, as the difference of total energies with and without a core hole, corrected on a surface for the hole's periodic images. Each functional takes the same structure, which r²SCAN+rVV10 in our DFT code relaxed, mostly from a learned potential's proposal. Each element's binding energies are tied to one measured line, so the functionals' agreement on their size shows little, and it's their changes between members that test them. The runs have a frozen core, and on our test molecules r²SCAN's 2p shifts of Al, Si, P and S were on average 6 to 7% larger than all-electron PySCF's, by up to 0.6 eV, and some metals' were off by as large a share or more. A small shift whose initial- and final-state parts nearly cancel can be off by a larger one. A member with unlike atoms of an element gives the sort that its note names. Unless the quantity names an element, that atom can be of another element from one member to the next, as the one that binds comes first. Outside metals each face has its own zero, its vacuum level, so a change of binding energy between faces includes that of their potentials, and spectra wouldn't show it as it stands. Members can differ in their site and coverage, and their own records have the known errors."], "members": [{"member": "α-cristobalite SiO₂(101) with 4.9 single silanols per nm²", "note": "3d5/2 of Zr in C8H26N4Zr, bonded to 4 N, and to 2 O of the surface; counted from free Zr(NMe2)4's Zr bonded to 4 N; its sort is unchecked against measurements", "r²SCAN": 1.72, "HSE06": 1.76, "PBEsol": 1.64}, {"member": "hydroxylated anatase TiO₂(001), with 4.7 terminal OH per nm²", "note": "3d5/2 of Zr in C8H26N4Zr, bonded to 4 N, and to 2 O of the surface; counted from free Zr(NMe2)4's Zr bonded to 4 N; its sort is unchecked against measurements", "r²SCAN": 1.36, "HSE06": 1.41, "PBEsol": 1.27}, {"member": "hydroxylated monoclinic HfO₂(-111), with 2.3 terminal OH and 2.3 bridging OH per nm²", "note": "3d5/2 of Zr in C6H18N3Zr, bonded to 3 N, and to 2 O of the surface; counted from free Zr(NMe2)4's Zr bonded to 4 N; its sort is unchecked against measurements", "r²SCAN": 0.55, "HSE06": 0.56, "PBEsol": 0.53}], "agreement": {"margin": 0.1, "all methods": {"on_each_member's_sign": {"agree": 3, "disagree": 0}, "on_each_pair's_order": {"agree": 3, "disagree": 0}}, "HSE06 against r²SCAN": {"on_each_member's_sign": {"agree": 3, "disagree": 0}, "on_each_pair's_order": {"agree": 3, "disagree": 0}, "mean_difference": 0.0333, "mean_absolute_difference_as_percent_of_the_mean_size": 2.8, "mean_absolute_difference_in_changes_between_members_as_percent_of_their_mean_size": 3.4}, "PBEsol against r²SCAN": {"on_each_member's_sign": {"agree": 3, "disagree": 0}, "on_each_pair's_order": {"agree": 3, "disagree": 0}, "mean_difference": -0.0633, "mean_absolute_difference_as_percent_of_the_mean_size": 5.2, "mean_absolute_difference_in_changes_between_members_as_percent_of_their_mean_size": 6.0}}}, {"quantity": "N 1s binding energy from the clean face's vacuum level, in eV", "methods_and_checks": ["Plane-wave PAW DFT in VASP 6.6.1, as the difference of total energies with and without a core hole, corrected on a surface for the hole's periodic images. Each functional takes the same structure, which r²SCAN+rVV10 in our DFT code relaxed, mostly from a learned potential's proposal. Each element's binding energies are tied to one measured line, so the functionals' agreement on their size shows little, and it's their changes between members that test them. The runs have a frozen core, and on our test molecules r²SCAN's 2p shifts of Al, Si, P and S were on average 6 to 7% larger than all-electron PySCF's, by up to 0.6 eV, and some metals' were off by as large a share or more. A small shift whose initial- and final-state parts nearly cancel can be off by a larger one. A member with unlike atoms of an element gives the sort that its note names. Unless the quantity names an element, that atom can be of another element from one member to the next, as the one that binds comes first. Outside metals each face has its own zero, its vacuum level, so a change of binding energy between faces includes that of their potentials, and spectra wouldn't show it as it stands. Members can differ in their site and coverage, and their own records have the known errors."], "members": [{"member": "α-cristobalite SiO₂(101) with 4.9 single silanols per nm²", "note": "1s of N in C8H26N4Zr, bonded to H, 2 C and Zr; the mean of 1 at 404.63 and 1 at 405.70 in r²SCAN; its sort is unchecked against measurements", "r²SCAN": 405.16, "HSE06": 405.26, "PBEsol": 405.2}, {"member": "hydroxylated anatase TiO₂(001), with 4.7 terminal OH per nm²", "note": "1s of N in C8H26N4Zr, bonded to H, 2 C and Zr; its sort is unchecked against measurements", "r²SCAN": 404.98, "HSE06": 405.09, "PBEsol": 405.01}, {"member": "hydroxylated monoclinic HfO₂(-111), with 2.3 terminal OH and 2.3 bridging OH per nm²", "note": "1s of N in C6H18N3Zr, bonded to 2 C and Zr, and to Hf of the surface; its sort is unchecked against measurements", "r²SCAN": 403.02, "HSE06": 403.11, "PBEsol": 403.16}], "agreement": {"margin": 0.1, "all methods": {"on_each_member's_sign": {"agree": 3, "disagree": 0}, "on_each_pair's_order": {"agree": 3, "disagree": 0}}, "HSE06 against r²SCAN": {"on_each_member's_sign": {"agree": 3, "disagree": 0}, "on_each_pair's_order": {"agree": 3, "disagree": 0}, "mean_difference": 0.1, "mean_absolute_difference_as_percent_of_the_mean_size": 0.0, "mean_absolute_difference_in_changes_between_members_as_percent_of_their_mean_size": 0.9}, "PBEsol against r²SCAN": {"on_each_member's_sign": {"agree": 3, "disagree": 0}, "on_each_pair's_order": {"agree": 3, "disagree": 0}, "mean_difference": 0.07, "mean_absolute_difference_as_percent_of_the_mean_size": 0.0, "mean_absolute_difference_in_changes_between_members_as_percent_of_their_mean_size": 5.1}}}, {"quantity": "shift from free Zr(NMe2)4's N bonded to 2 C and Zr, in eV", "methods_and_checks": ["Plane-wave PAW DFT in VASP 6.6.1, as the difference of total energies with and without a core hole, corrected on a surface for the hole's periodic images. Each functional takes the same structure, which r²SCAN+rVV10 in our DFT code relaxed, mostly from a learned potential's proposal. Each element's binding energies are tied to one measured line, so the functionals' agreement on their size shows little, and it's their changes between members that test them. The runs have a frozen core, and on our test molecules r²SCAN's 2p shifts of Al, Si, P and S were on average 6 to 7% larger than all-electron PySCF's, by up to 0.6 eV, and some metals' were off by as large a share or more. A small shift whose initial- and final-state parts nearly cancel can be off by a larger one. A member with unlike atoms of an element gives the sort that its note names. Unless the quantity names an element, that atom can be of another element from one member to the next, as the one that binds comes first. Outside metals each face has its own zero, its vacuum level, so a change of binding energy between faces includes that of their potentials, and spectra wouldn't show it as it stands. Members can differ in their site and coverage, and their own records have the known errors."], "members": [{"member": "α-cristobalite SiO₂(101) with 4.9 single silanols per nm²", "note": "1s of N in C8H26N4Zr, bonded to H, 2 C and Zr; the mean of 1 at 1.78 and 1 at 2.86 in r²SCAN; counted from free Zr(NMe2)4's N bonded to 2 C and Zr; its sort is unchecked against measurements", "r²SCAN": 2.32, "HSE06": 2.39, "PBEsol": 2.18}, {"member": "hydroxylated anatase TiO₂(001), with 4.7 terminal OH per nm²", "note": "1s of N in C8H26N4Zr, bonded to H, 2 C and Zr; counted from free Zr(NMe2)4's N bonded to 2 C and Zr; its sort is unchecked against measurements", "r²SCAN": 2.13, "HSE06": 2.21, "PBEsol": 2.0}, {"member": "hydroxylated monoclinic HfO₂(-111), with 2.3 terminal OH and 2.3 bridging OH per nm²", "note": "1s of N in C6H18N3Zr, bonded to 2 C and Zr, and to Hf of the surface; counted from free Zr(NMe2)4's N bonded to 2 C and Zr; its sort is unchecked against measurements", "r²SCAN": 0.18, "HSE06": 0.23, "PBEsol": 0.15}], "agreement": {"margin": 0.1, "all methods": {"on_each_member's_sign": {"agree": 3, "disagree": 0}, "on_each_pair's_order": {"agree": 3, "disagree": 0}}, "HSE06 against r²SCAN": {"on_each_member's_sign": {"agree": 3, "disagree": 0}, "on_each_pair's_order": {"agree": 3, "disagree": 0}, "mean_difference": 0.0667, "mean_absolute_difference_as_percent_of_the_mean_size": 4.3, "mean_absolute_difference_in_changes_between_members_as_percent_of_their_mean_size": 1.4}, "PBEsol against r²SCAN": {"on_each_member's_sign": {"agree": 3, "disagree": 0}, "on_each_pair's_order": {"agree": 3, "disagree": 0}, "mean_difference": -0.1, "mean_absolute_difference_as_percent_of_the_mean_size": 6.5, "mean_absolute_difference_in_changes_between_members_as_percent_of_their_mean_size": 5.1}}}, {"quantity": "C 1s binding energy from the clean face's vacuum level, in eV", "methods_and_checks": ["Plane-wave PAW DFT in VASP 6.6.1, as the difference of total energies with and without a core hole, corrected on a surface for the hole's periodic images. Each functional takes the same structure, which r²SCAN+rVV10 in our DFT code relaxed, mostly from a learned potential's proposal. Each element's binding energies are tied to one measured line, so the functionals' agreement on their size shows little, and it's their changes between members that test them. The runs have a frozen core, and on our test molecules r²SCAN's 2p shifts of Al, Si, P and S were on average 6 to 7% larger than all-electron PySCF's, by up to 0.6 eV, and some metals' were off by as large a share or more. A small shift whose initial- and final-state parts nearly cancel can be off by a larger one. A member with unlike atoms of an element gives the sort that its note names. Unless the quantity names an element, that atom can be of another element from one member to the next, as the one that binds comes first. Outside metals each face has its own zero, its vacuum level, so a change of binding energy between faces includes that of their potentials, and spectra wouldn't show it as it stands. Members can differ in their site and coverage, and their own records have the known errors."], "members": [{"member": "α-cristobalite SiO₂(101) with 4.9 single silanols per nm²", "note": "1s of C in C8H26N4Zr, bonded to 3 H and N; its sort is unchecked against measurements", "r²SCAN": 291.35, "HSE06": 291.39, "PBEsol": 291.31}, {"member": "hydroxylated anatase TiO₂(001), with 4.7 terminal OH per nm²", "note": "1s of C in C8H26N4Zr, bonded to 3 H and N; its sort is unchecked against measurements", "r²SCAN": 291.2, "HSE06": 291.25, "PBEsol": 291.12}, {"member": "hydroxylated monoclinic HfO₂(-111), with 2.3 terminal OH and 2.3 bridging OH per nm²", "note": "1s of C in C6H18N3Zr, bonded to 3 H and N; its sort is unchecked against measurements", "r²SCAN": 290.72, "HSE06": 290.76, "PBEsol": 290.69}], "agreement": {"margin": 0.1, "all methods": {"on_each_member's_sign": {"agree": 3, "disagree": 0}, "on_each_pair's_order": {"agree": 3, "disagree": 0}}, "HSE06 against r²SCAN": {"on_each_member's_sign": {"agree": 3, "disagree": 0}, "on_each_pair's_order": {"agree": 3, "disagree": 0}, "mean_difference": 0.0433, "mean_absolute_difference_as_percent_of_the_mean_size": 0.0, "mean_absolute_difference_in_changes_between_members_as_percent_of_their_mean_size": 1.6}, "PBEsol against r²SCAN": {"on_each_member's_sign": {"agree": 3, "disagree": 0}, "on_each_pair's_order": {"agree": 3, "disagree": 0}, "mean_difference": -0.05, "mean_absolute_difference_as_percent_of_the_mean_size": 0.0, "mean_absolute_difference_in_changes_between_members_as_percent_of_their_mean_size": 7.9}}}, {"quantity": "shift from free Zr(NMe2)4's C bonded to 3 H and N, in eV", "methods_and_checks": ["Plane-wave PAW DFT in VASP 6.6.1, as the difference of total energies with and without a core hole, corrected on a surface for the hole's periodic images. Each functional takes the same structure, which r²SCAN+rVV10 in our DFT code relaxed, mostly from a learned potential's proposal. Each element's binding energies are tied to one measured line, so the functionals' agreement on their size shows little, and it's their changes between members that test them. The runs have a frozen core, and on our test molecules r²SCAN's 2p shifts of Al, Si, P and S were on average 6 to 7% larger than all-electron PySCF's, by up to 0.6 eV, and some metals' were off by as large a share or more. A small shift whose initial- and final-state parts nearly cancel can be off by a larger one. A member with unlike atoms of an element gives the sort that its note names. Unless the quantity names an element, that atom can be of another element from one member to the next, as the one that binds comes first. Outside metals each face has its own zero, its vacuum level, so a change of binding energy between faces includes that of their potentials, and spectra wouldn't show it as it stands. Members can differ in their site and coverage, and their own records have the known errors."], "members": [{"member": "α-cristobalite SiO₂(101) with 4.9 single silanols per nm²", "note": "1s of C in C8H26N4Zr, bonded to 3 H and N; counted from free Zr(NMe2)4's C bonded to 3 H and N (the mean of 8 such atoms, at 290.89 eV in r²SCAN, which lie from 290.81 to 290.98); its sort is unchecked against measurements", "r²SCAN": 0.46, "HSE06": 0.47, "PBEsol": 0.44}, {"member": "hydroxylated anatase TiO₂(001), with 4.7 terminal OH per nm²", "note": "1s of C in C8H26N4Zr, bonded to 3 H and N; counted from free Zr(NMe2)4's C bonded to 3 H and N (the mean of 8 such atoms, at 290.89 eV in r²SCAN, which lie from 290.81 to 290.98); its sort is unchecked against measurements", "r²SCAN": 0.3, "HSE06": 0.33, "PBEsol": 0.25}, {"member": "hydroxylated monoclinic HfO₂(-111), with 2.3 terminal OH and 2.3 bridging OH per nm²", "note": "1s of C in C6H18N3Zr, bonded to 3 H and N; counted from free Zr(NMe2)4's C bonded to 3 H and N (the mean of 8 such atoms, at 290.89 eV in r²SCAN, which lie from 290.81 to 290.98); its sort is unchecked against measurements", "r²SCAN": -0.17, "HSE06": -0.16, "PBEsol": -0.17}], "agreement": {"margin": 0.1, "all methods": {"on_each_member's_sign": {"agree": 3, "disagree": 0}, "on_each_pair's_order": {"agree": 3, "disagree": 0}}, "HSE06 against r²SCAN": {"on_each_member's_sign": {"agree": 3, "disagree": 0}, "on_each_pair's_order": {"agree": 3, "disagree": 0}, "mean_difference": 0.0167, "mean_absolute_difference_as_percent_of_the_mean_size": 5.4, "mean_absolute_difference_in_changes_between_members_as_percent_of_their_mean_size": 3.2}, "PBEsol against r²SCAN": {"on_each_member's_sign": {"agree": 3, "disagree": 0}, "on_each_pair's_order": {"agree": 3, "disagree": 0}, "mean_difference": -0.0233, "mean_absolute_difference_as_percent_of_the_mean_size": 7.5, "mean_absolute_difference_in_changes_between_members_as_percent_of_their_mean_size": 7.9}}}, {"quantity": "shift from the substrate's own line, of a surface atom that the species has changed, in eV", "methods_and_checks": ["Plane-wave PAW DFT in VASP 6.6.1, as the difference of total energies with and without a core hole, corrected on a surface for the hole's periodic images. Each functional takes the same structure, which r²SCAN+rVV10 in our DFT code relaxed, mostly from a learned potential's proposal. Each element's binding energies are tied to one measured line, so the functionals' agreement on their size shows little, and it's their changes between members that test them. The runs have a frozen core, and on our test molecules r²SCAN's 2p shifts of Al, Si, P and S were on average 6 to 7% larger than all-electron PySCF's, by up to 0.6 eV, and some metals' were off by as large a share or more. A small shift whose initial- and final-state parts nearly cancel can be off by a larger one. A member with unlike atoms of an element gives the sort that its note names. Unless the quantity names an element, that atom can be of another element from one member to the next, as the one that binds comes first. Outside metals each face has its own zero, its vacuum level, so a change of binding energy between faces includes that of their potentials, and spectra wouldn't show it as it stands. Members can differ in their site and coverage, and their own records have the known errors."], "members": [{"member": "α-cristobalite SiO₂(101) with 4.9 single silanols per nm²", "note": "1s of surface O bonded to Si, and to Zr of the species; its sort is unchecked against measurements", "r²SCAN": -1.66, "HSE06": -1.66, "PBEsol": -1.57}, {"member": "hydroxylated anatase TiO₂(001), with 4.7 terminal OH per nm²", "note": "1s of surface O bonded to Ti, and to Zr of the species; its sort is unchecked against measurements", "r²SCAN": -0.31, "HSE06": -0.38, "PBEsol": -0.26}, {"member": "hydroxylated monoclinic HfO₂(-111), with 2.3 terminal OH and 2.3 bridging OH per nm²", "note": "4f7/2 of surface Hf bonded to 6 O, and to N of the species; its sort is unchecked against measurements", "r²SCAN": -0.05, "HSE06": -0.02, "PBEsol": -0.07}], "agreement": {"margin": 0.1, "all methods": {"on_each_member's_sign": {"agree": 2, "disagree": 0, "too_close_to_tell": 1}, "on_each_pair's_order": {"agree": 3, "disagree": 0}}, "HSE06 against r²SCAN": {"on_each_member's_sign": {"agree": 2, "disagree": 0, "too_close_to_tell": 1}, "on_each_pair's_order": {"agree": 3, "disagree": 0}, "mean_difference": -0.0133, "mean_absolute_difference_as_percent_of_the_mean_size": 5.0, "mean_absolute_difference_in_changes_between_members_as_percent_of_their_mean_size": 6.2}, "PBEsol against r²SCAN": {"on_each_member's_sign": {"agree": 2, "disagree": 0, "too_close_to_tell": 1}, "on_each_pair's_order": {"agree": 3, "disagree": 0}, "mean_difference": 0.04, "mean_absolute_difference_as_percent_of_the_mean_size": 7.9, "mean_absolute_difference_in_changes_between_members_as_percent_of_their_mean_size": 6.8}}}]}